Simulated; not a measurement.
{"formula": "MgSiO3", "space_group": "R-3", "property": "the elastic constants, and the bulk, shear and Young's moduli", "method": {"name": "small strains, starting from the crystal as relaxed in r²SCAN", "program": "our DFT code", "run_in": "r²SCAN", "as_run": ["Our DFT code strained the relaxed crystal, in r²SCAN."], "in_general": "The cell is strained slightly along each independent direction, its atoms are relaxed, and the elastic constants are read from the stresses, in the ground state's own method and magnetic order. The moduli are Hill's means for a dense polycrystal at 0 K. They say how a perfect crystal gives at first, and nothing of when it yields or breaks. Our DFT code, VASP or ABINIT gives the forces and stresses, and our own scripts fit the constants to them. Outside our DFT code they also relax the atoms, and they correct VASP's stress for its cutoff."}, "notes": ["Our DFT code strained the relaxed crystal, in r²SCAN."], "structure": {"cell": {"a": 4.731, "c": 13.562}, "sites": [["Mg", "6c", 0, 0, 0.1403], ["Si", "6c", 0, 0, 0.3422], ["O", "18f", 0.0113, 0.3807, 0.9264]], "relaxed_in": "r²SCAN", "starting_structure": "a calculated one from the Materials Project"}, "values": {"bulk_modulus_in_GPa": 212, "shear_modulus_in_GPa": 134, "Young's_modulus_in_GPa": 333}, "notes_on_the_results": {"notes": ["Elastic constants in GPa (atoms relaxed under strains of about 1%, x along a and y in the plane of a and b): C₁₁ = 465, C₁₂ = 152, C₁₃ = 80.8, C₃₃ = 376, C₄₄ = 109, C₁₄ = 17.3, C₁₅ = 27.9.", "A polycrystal, by Hill's mean: bulk modulus 212 GPa, shear modulus 134 GPa, Young's modulus 333 GPa, Poisson's ratio 0.24."]}, "run_times": {"this_calculation": ["Our DFT code, r²SCAN relaxation in a fixed cell for the elastic constants, 4 runs (10 atoms, 6×6×6 k-mesh, 5 steps): 10 to 16 s each on 16 vCPUs (AMD EPYC), summing to 46 s."]}}